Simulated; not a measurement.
{"formula": "Pd3PtAl3Si", "space_group": "R3", "property": "optical response and colour of a metal", "method": {"name": "r²SCAN", "program": "dft", "known_error": "In our tests on 21 metals, its reflectance near 633 nm missed the measured one by 4 percentage points in the median, but by 19 to 28 in copper, TiN and AuAl₂, and in an earlier test by 38 in VN."}, "notes": ["The spectrum is that of independent particles, without local fields or spin–orbit coupling. The free electrons' damping isn't calculated, but taken as 0.1 eV. The transitions between bands are smeared by 0.1 eV, and their lifetimes, which would smooth peaks and dips, are left out.", "A reflectance is a flat surface's at normal incidence, and the colour is that of its mirror reflection in daylight. They and ε are means over polarisations. The film is free-standing and has that mean ε, and the sunlight is AM1.5G. The sphere is far smaller than the wavelength, and a value for a range is a mean over photon energy.", "The lowest plasmon is taken as the first energy at which ε₁ rises through zero with an ε₂ under 2, or under 5 if that zero is sharp. The strongest peak of energy loss can lie far higher. Over 8 eV ε₁ often grazes zero, so the plasmon can be many eV wide, and another zero could have counted. Its energy hasn't been tested against measurement."], "values": {"unscreened_plasma_energy_of_free_electrons_eV": 4.4, "least_unscreened_plasma_energy_over_polarisations_eV": 4.27, "polarisation_of_plasmon_and_onset": "none, as they are those of the mean ε", "lowest_plasmon_eV": 19.21, "interband_onset_eV": null, "reflectance_percent": {"450 nm": 49, "550 nm": 50, "633 nm": 50, "650 nm": 51}, "permittivity_at_633_nm": {"ε1": 3.5, "ε2": 19}, "interband_ε2": {"0.5 eV": 7.9, "0.75 eV": 5.8, "1 eV": 14, "1.25 eV": 23, "1.5 eV": 27, "2 eV": 18, "3 eV": 16, "5 eV": 6.7}, "colour_CIELAB": {"L*": 76, "a*": -2, "b*": 0, "C*": 2}, "sunlight_absorbed_by_an_opaque_piece_percent": 48, "daylight_through_a_10_nm_film_percent": 23, "width_of_hyperbolic_range_eV": 0.0, "absorption_of_a_small_sphere_in_water_um2_per_um3": {"400 to 700 nm": 13, "700 to 1350 nm": 4.6}, "mean_interband_ε2_from_800_to_2500_nm": 15}, "structure": {"cell": {"a": 6.916, "c": 8.262}, "sites": [["Pd", "9b", 0.0374, 0.2638, 0], ["Pt", "3a", 0, 0, 0.5227], ["Al", "9b", 0.1089, 0.7077, 0.4279], ["Si", "3a", 0, 0, 0.2227]], "relaxed_in": "r²SCAN", "starting_structure": "a calculated one, made by putting other elements into a structure from the Materials Project or the Crystallography Open Database and relaxing it with the learned potential PET-OMat"}, "ground_state": {"method": "r²SCAN", "program": "dft", "energy_above_hull_meV_per_atom": 18, "magnetic_order": "none"}, "notes_on_the_results": {"notes": ["The free electrons' plasma energy is 4.40 eV (4.3 across c and 4.6 along c). The mean ε₁ first rises through zero at 0.80 eV, but with an ε₂ of 10 that is too damped to count as a plasmon. The lowest zero that is sharp, or has little loss, is the plasmon at 19.21 eV.", "Up to 8 eV, the mean ε₂ of the transitions between bands has local peaks of 27 at 1.5 eV and 21 at 2.3 eV. It is already over 1 at 0.3 eV, the lowest energy that is looked at, so no onset is given. A clear window, in which it stays under 1 just above the plasmon, is looked for only where the plasmon lies under 5 eV.", "At 633 nm, by axis, ε is 1.2 + 21i across c and 8.2 + 14i along c. Depending on the polarisation, it reflects 54% across c and 43% along c, a contrast of 11 points.", "Between 0.5 and 5 eV, a small sphere of it in water absorbs with its most prominent peak at 0.79 eV, where its cross-section for each volume is 7.7 μm² per μm³ and ε is −5.0 + 8.4i for the polarisation that absorbs most. By 5 eV that cross-section has risen further, to 63. The sphere's plasmon needs ε₁ near −3.5 and a small ε₂.", "From 6.65 eV to 7.15 eV, ε₁ is negative for one polarisation and positive for another, and that is the widest of several such stretches. But to count as hyperbolic it has to be larger in size than ε₂ in both, and no such range is 0.05 eV wide. Within that stretch it comes nearest at 7.00 eV, where ε is 0.27 + 6.5i across c and −0.30 + 6.2i along c."]}, "run_times": {"this_property": ["r²SCAN single point with independent-particle optics (8 atoms, 648 k-points, 100 bands, k·p interpolation between the k-points): 2.0 min on 4 vCPUs (Intel Xeon 6975P-C)."]}}